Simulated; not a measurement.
{"formula": "Sr2InZrS5", "space_group": "Cmc2_1", "property": "orbital make-up of the electronic states", "method": {"name": "r²SCAN, with Löwdin's projections of the states", "program": "our DFT code", "known_error": "In our tests on 61 crystals, our DFT code and VASP agreed within 0.05 eV on a centre and 1 point on a share nine times in ten, but another choice of orbitals often changes a share by 10 to 60% of itself, and typically moves a centre by 0.1 eV, or by 0.3 for an early metal's d and 0.7 for a metal's p."}, "notes": ["Our DFT code projects the states on free atoms' orbitals, made orthogonal by Löwdin's method, and our own script averages over energy, so counts and shares are approximate.", "A shell's centre is the mean energy of the middle 80% of its filled states, over all its element's atoms, and its marks are the means around their 10% and 90% points. Its count includes its share of the bonds, so a formally empty shell has one too.", "Energies are from the valence-band top, and states are counted down to −17 eV. A shell may have gaps between its marks, so its centre is a mean and needn't be a level. Weight in a distant band can pull a mark far out, and the centre too.", "The shares of the highest filled and the lowest empty state are means over any states that are degenerate with them. Those within 0.3 eV can differ, since a flatter band nearby can outweigh that state.", "The rest of the states lies in shells that aren't named, such as most elements' outer s, or in no orbital, as between the atoms. Most metals' empty p shells aren't projected on, so their neighbours' counts and shares take in part of that weight.", "The empty d shell of Sr is projected on for the shares, and not for the counts.", "The d shell of Sr is wide enough to take in part of the neighbours' states, so its weight in the filled states can be too high.", "These states are calculated without spin–orbit coupling, which would split In 5p.", "The remaining notes are on the crystal's structure and ground state.", "A non-collinear magnetic order, of which none was calculated, may be lower.", "r²SCAN can choose the wrong magnetic order, or give one to a crystal that really has none."], "caution": "The crystal's structure or ground state is in some doubt; see the notes after the results.", "values": {"filled_shells": {"In 5s": {"electrons_per_atom": 0.9, "centre_eV": -8.63, "lower_mark_eV": -14.8, "upper_mark_eV": -5.5}, "In 5p": {"electrons_per_atom": 1.6, "centre_eV": null, "lower_mark_eV": null, "upper_mark_eV": -4.0}, "Zr 4d": {"electrons_per_atom": 2.8, "centre_eV": null, "lower_mark_eV": null, "upper_mark_eV": -0.1}, "S 3p": {"electrons_per_atom": 5.0, "centre_eV": -4.24, "lower_mark_eV": -6.0, "upper_mark_eV": -3.0}}, "shares_within_0.3_eV_of_the_valence_band_top_percent": {"Zr 4d": 72, "S 3p": 13, "Sr 4d": 6, "In 5s": 2, "In 5p": 1, "the rest": 6}, "shares_within_0.3_eV_of_the_conduction_band_bottom_percent": {"Zr 4d": 53, "S 3p": 16, "In 5s": 12, "Sr 4d": 7, "In 5p": 2, "the rest": 10}, "shares_of_the_highest_filled_state_percent": {"Zr 4d": 75, "S 3p": 14, "Sr 4d": 4, "In 5p": 1, "In 5s": 1, "the rest": 5}, "shares_of_the_lowest_empty_state_percent": {"In 5s": 37, "S 3p": 18, "Zr 4d": 15, "Sr 4d": 4, "In 5p": 3, "the rest": 22}}, "structure": {"cell": {"a": 3.928, "b": 17.223, "c": 12.577}, "sites": [["Sr", "4a", 0, 0.1191, 0], ["Sr", "4a", 0, 0.1411, 0.4079], ["In", "4a", 0, 0.4883, 0.2428], ["Zr", "4a", 0, 0.2147, 0.694], ["S", "4a", 0, 0.0615, 0.6474], ["S", "4a", 0, 0.2853, 0.0547], ["S", "4a", 0, 0.3071, 0.3315], ["S", "4a", 0, 0.3664, 0.6925], ["S", "4a", 0, 0.4935, 0.9319]], "relaxed_in": "r²SCAN", "starting_structure": "a calculated one from the Alexandria database"}, "ground_state": {"method": "r²SCAN", "program": "our DFT code", "energy_above_hull_meV_per_atom": 94, "magnetic_order": "antiferromagnetic"}, "notes_on_the_results": {"notes": ["Part of In 5p lies far down, among the s bands, which pull its lower mark down to −14.3 eV, and can pull its centre too, which comes out at −7.92 eV, so neither is given as a value.", "Part of Zr 4d lies far down, among the s bands, which pull its lower mark down to −9.9 eV, and can pull its centre too, which comes out at −3.78 eV, so neither is given as a value.", "The remaining notes are on the crystal's structure and ground state.", "The crystal's relaxation moved far from the starting structure.", "In its magnetic order, a distortion shifts atoms by up to 0.05 Å, which is averaged out in the structure that is given.", "Calculated moments can open a gap as narrow as this crystal's in one that is really a metal, as r²SCAN's do in TaSe₂, though a real gap may also be wider."]}, "run_times": {"this_property": ["Our DFT code, r²SCAN single point with density of states, 2 runs (72 atoms, 36 k-points, 140-point k-mesh for the density of states, spin-polarised): 56 to 58 min each on 16 vCPUs (AMD EPYC).", "Of these, the runs added for the analysis of the shells (methods run: r²SCAN) used 15 vCPU-hours.", "Of these, the runs added for the analysis of the band edges (methods run: r²SCAN) used 15 vCPU-hours.", "A calculation may also rest on runs that weren't added for it."]}}